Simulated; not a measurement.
{"material": "amorphous SiO₂/largely crystalline HfO₂ with an oxide layer of 75% Eu and 25% Rb", "family": "dipole layers between amorphous silica and largely crystalline hafnia", "design": {"dopant": "Rb", "codopant": "Eu", "share": 75}, "added_cations_1e14_per_cm2": {"Eu": 5.44, "Rb": 1.81}, "method": "Learned potentials made this structure. NEP89 quenched the two films, and PET-MAD relaxed them, and then, with every mass set to 25 u, melted the middle of the stack at 5000 K, held it at 3200 K for 4.5 ps, cooled it to 1400 K in 9 ps and then to 100 K, and relaxed it. r²SCAN in VASP at 420 eV (PAW, Γ point, dipole correction) then relaxed it for up to 12 steps, towards 0.12 eV/Å. Atoms tagged 0 stayed where the potentials put them, and those tagged 2 moved as one body. A threshold shift is the vacuum step of a blank, which is the same stack with a layer of HfO₂, less this stack's. The learned potential is poor for open 4f shells, so it melted Y in place of Eu, and only the DFT relaxation tells the two apart. There Eu is trivalent, with its 4f electrons held in the core, so their levels are left out of the gap. Our DFT code has no PAW file of Eu, Gd or Yb with 4f in the core, so VASP calculated these cells. The undoped ones are our DFT code's.", "check_against_measurements": "This method missed its check: for six elements, differences between mean shifts were 0.32 V off, where 0.25 was allowed and predicting no change gives 0.44. That supports a large change's direction, and not its size. The other quantities are unchecked. No measured shift was compared for Eu. No measured shift was compared for Rb.", "limits": "There is no silicon channel, gate metal or fixed charge, and the layer was put at the interface by hand. The potentials have no explicit long-range electrostatics. PET-MAD's energies favour large dipoles more than r²SCAN's do, so it probably exaggerates differences between layers. The slab's free faces can set its gap. The melt's height is fixed by an assumed volume for each oxide, which the added thickness mostly repeats.", "note": "This is one small glass. Its step scatters from glass to glass by 0.6 to 1.2 V, depending on the layer, so only the mean of many is a prediction. A state's shares are of its weight inside VASP's PAW spheres, and another division would give other shares.", "zero_of_the_shifts": "The blank only adds HfO₂ to HfO₂, which should shift nothing, yet its vacuum step lies 0.26 ± 0.05 V from that of the stack with no layer, for an unknown cause. So the zero of these shifts is unsure by about that much, and those from the blank were mostly more negative than the measured ones.", "threshold_shift_of_all_cells_V": {"mean": -0.809, "standard_error": 0.083, "cells": 127, "mean_from_the_stack_with_no_layer": -0.547}, "r2SCAN": {"vacuum_step_hafnia_less_silica_eV": -1.806, "slab_gap_eV": 2.966, "highest_filled_state_shares": {"Si": 0.0, "O": 0.9, "Hf": 0.0, "Rb": 0.01, "Eu": 0.1}, "lowest_empty_state_shares": {"Si": 0.0, "O": 0.13, "Hf": 0.86, "Rb": 0.0, "Eu": 0.01}, "threshold_shift_V": -0.215, "largest_force_left_eV_per_angstrom": 0.108, "dopants": {"Eu": {"effective_coordination_number": 5.71, "oxygen_bond_angstrom": 2.326, "share_of_its_oxygens_on_Si": 0.42, "share_of_its_oxygens_on_Hf": 0.65}, "Rb": {"effective_coordination_number": 6.05, "oxygen_bond_angstrom": 2.969, "share_of_its_oxygens_on_Si": 0.73, "share_of_its_oxygens_on_Hf": 0.47}}, "Si_O_Si_bridges": 40, "oxygens_on_one_Si": 16, "O_O_bonds": 0}, "structure_from_the_learned_potentials": {"cell_angstrom": [10.5, 10.5, 29.0], "elements": "Si O O Si O O Si O O O O O O O O O O O Si Si O Si O O O O Si Si O O Si O O Si Si O Si O Si Si O O O O Si Si O O O O O O O Si Si O O O Si Si Si O O Si O O O Si O O O Si O Hf Hf O Hf O O O Hf O O Hf O O O O O O Hf Hf Hf O O O O Hf O Hf Hf O O Hf Hf O O Hf O Hf Hf O Hf O Hf O Hf O O O O O Hf O O Hf O O O Hf O O O O O O O O O O O Hf O Hf O Rb O Eu O O O O Eu Eu O O Rb Eu O O Eu Eu", "tags": "110110010111001001101111011001000100010100000111100100100011011010001010111222122112212221121211222211121221122221121111221122121121211221221112111111111111111111", "positions_angstrom": [[2.861, 9.61, 10.976], [3.421, 6.608, 9.723], [6.627, 9.704, 5.282], [8.536, 1.912, 13.616], [7.118, 6.32, 12.316], [6.718, 4.893, 7.476], [4.509, 2.993, 8.189], [5.865, 2.957, 9.084], [7.6, 8.615, 7.574], [8.706, 0.791, 14.773], [4.208, 5.934, 12.27], [7.127, 9.822, 10.366], [5.556, 5.339, 5.138], [1.045, 4.351, 5.799], [3.97, 9.834, 9.785], [8.348, 3.036, 8.139], [1.243, 9.675, 5.413], [7.528, 4.716, 10.078], [0.293, 5.902, 10.672], [0.204, 8.68, 6.189], [3.227, 8.219, 11.739], [7.71, 10.061, 11.94], [6.889, 9.05, 12.937], [0.475, 7.031, 9.538], [4.457, 6.346, 7.258], [9.276, 9.629, 12.216], [3.132, 6.623, 11.338], [7.862, 9.688, 6.359], [9.864, 2.401, 6.102], [10.498, 4.478, 10.06], [4.021, 10.445, 8.298], [7.293, 3.114, 5.691], [2.915, 6.08, 5.165], [0.51, 2.949, 9.716], [3.371, 5.82, 8.321], [4.822, 3.277, 6.609], [7.117, 3.914, 8.719], [9.387, 6.318, 11.44], [1.555, 5.878, 6.055], [7.796, 6.104, 10.886], [3.652, 4.265, 8.738], [3.831, 10.454, 5.178], [1.917, 5.953, 7.636], [3.85, 1.557, 8.388], [6.113, 4.17, 6.137], [3.654, 9.024, 16.319], [7.423, 7.25, 9.794], [4.972, 5.777, 15.279], [7.68, 1.17, 12.392], [1.891, 1.73, 6.031], [5.171, 9.845, 7.317], [1.67, 2.548, 10.749], [8.015, 0.734, 6.847], [0.844, 2.901, 6.536], [3.473, 1.727, 16.992], [9.223, 9.119, 5.681], [2.683, 10.059, 7.463], [0.941, 3.118, 8.149], [0.289, 8.597, 9.329], [7.785, 8.742, 9.274], [2.395, 0.167, 5.976], [1.612, 6.042, 11.609], [3.534, 0.206, 16.402], [8.362, 2.306, 6.668], [1.35, 9.448, 10.231], [4.749, 7.971, 5.259], [0.517, 7.113, 5.798], [4.431, 6.442, 5.644], [9.31, 9.058, 9.68], [0.293, 8.938, 7.796], [9.923, 1.788, 9.973], [5.069, 9.499, 5.718], [2.002, 10.429, 19.693], [1.824, 1.956, 19.891], [5.535, 1.872, 19.726], [3.558, 9.067, 22.042], [4.676, 7.319, 22.331], [6.04, 0.316, 23.803], [10.327, 3.61, 16.088], [3.557, 5.572, 22.042], [4.673, 0.318, 22.328], [9.756, 8.729, 15.233], [4.071, 8.65, 17.844], [7.339, 9.061, 23.432], [3.558, 2.07, 22.04], [0.281, 2.374, 18.808], [8.808, 5.565, 22.043], [6.085, 2.062, 21.845], [8.483, 0.312, 23.854], [2.084, 3.951, 19.565], [3.734, 4.393, 15.804], [2.09, 9.066, 23.436], [0.494, 7.419, 16.191], [3.234, 3.82, 23.855], [7.593, 5.367, 17.296], [2.133, 2.637, 16.742], [8.483, 3.81, 23.852], [4.673, 3.82, 22.328], [8.488, 7.314, 23.86], [7.336, 2.061, 23.429], [8.765, 1.761, 19.217], [7.88, 3.264, 14.169], [4.969, 8.502, 15.502], [2.088, 2.068, 23.431], [9.952, 10.491, 16.122], [0.792, 3.818, 23.804], [8.81, 9.061, 22.042], [0.454, 8.925, 19.569], [5.058, 3.825, 20.166], [9.927, 7.313, 22.334], [9.923, 3.813, 22.329], [0.839, 9.056, 21.851], [7.338, 5.562, 23.432], [2.048, 7.669, 19.574], [3.574, 9.001, 19.695], [3.24, 7.32, 23.862], [0.92, 4.206, 17.778], [8.853, 0.909, 17.491], [8.587, 3.764, 19.835], [9.809, 0.188, 20.196], [6.086, 9.06, 21.847], [6.046, 7.314, 23.805], [0.966, 2.676, 14.775], [5.281, 5.684, 18.161], [6.042, 3.816, 23.803], [2.088, 5.568, 23.434], [2.306, 8.251, 15.86], [0.835, 2.062, 21.847], [6.977, 8.238, 18.03], [6.203, 6.96, 16.772], [6.086, 5.563, 21.846], [2.622, 5.223, 17.246], [0.836, 5.562, 21.849], [0.07, 5.966, 17.522], [4.67, 0.142, 20.294], [3.234, 0.319, 23.853], [8.807, 2.061, 22.039], [0.152, 9.034, 17.594], [0.796, 7.313, 23.81], [0.792, 0.318, 23.804], [7.177, 0.621, 19.79], [6.914, 4.574, 18.982], [4.666, 7.426, 20.279], [9.924, 0.312, 22.329], [9.505, 7.727, 20.169], [6.416, 0.488, 16.006], [2.57, 3.772, 14.341], [8.582, 4.926, 15.392], [10.142, 2.271, 13.219], [7.351, 6.904, 15.034], [10.18, 6.286, 14.703], [6.744, 2.713, 18.351], [8.842, 7.754, 13.475], [7.542, 8.944, 19.944], [3.676, 1.795, 18.631], [1.001, 0.802, 15.264], [4.092, 2.995, 11.816], [3.499, 5.694, 19.409], [2.604, 0.276, 12.0], [4.622, 2.65, 16.303], [5.504, 7.21, 13.539], [0.448, 0.832, 11.556]]}, "structure_after_r2SCAN": {"cell_angstrom": [10.5, 10.5, 29.0], "elements": "Si O O Si O O Si O O O O O O O O O O O Si Si O Si O O O O Si Si O O Si O O Si Si O Si O Si Si O O O O Si Si O O O O O O O Si Si O O O Si Si Si O O Si O O O Si O O O Si O Hf Hf O Hf O O O Hf O O Hf O O O O O O Hf Hf Hf O O O O Hf O Hf Hf O O Hf Hf O O Hf O Hf Hf O Hf O Hf O Hf O O O O O Hf O O Hf O O O Hf O O O O O O O O O O O Hf O Hf O Rb O Eu O O O O Eu Eu O O Rb Eu O O Eu Eu", "tags": "110110010111001001101111011001000100010100000111100100100011011010001010111222122112212221121211222211121221122221121111221122121121211221221112111111111111111111", "positions_angstrom": [[2.773, 9.471, 10.952], [3.323, 6.628, 9.7], [6.627, 9.704, 5.282], [8.036, 1.944, 13.363], [6.892, 6.274, 12.264], [6.718, 4.893, 7.476], [4.509, 2.993, 8.189], [5.871, 2.938, 9.066], [7.6, 8.615, 7.574], [8.19, 0.823, 14.53], [3.944, 5.693, 12.185], [6.97, 9.871, 10.135], [5.556, 5.339, 5.138], [1.045, 4.351, 5.799], [3.875, 9.787, 9.774], [8.348, 3.036, 8.139], [1.243, 9.675, 5.413], [7.452, 4.697, 10.08], [0.074, 5.808, 10.585], [0.204, 8.68, 6.189], [3.209, 8.09, 11.747], [7.346, 10.119, 11.749], [6.475, 9.086, 12.668], [0.209, 6.842, 9.354], [4.457, 6.346, 7.258], [8.904, 9.746, 12.127], [2.944, 6.506, 11.28], [7.862, 9.688, 6.359], [9.864, 2.401, 6.102], [10.321, 4.333, 10.091], [4.021, 10.445, 8.298], [7.293, 3.114, 5.691], [2.915, 6.08, 5.165], [0.44, 2.851, 9.686], [3.371, 5.82, 8.321], [4.822, 3.277, 6.609], [7.117, 3.914, 8.719], [9.202, 6.296, 11.371], [1.555, 5.878, 6.055], [7.617, 6.095, 10.852], [3.652, 4.265, 8.738], [3.831, 10.454, 5.178], [1.917, 5.953, 7.636], [3.85, 1.557, 8.388], [6.113, 4.17, 6.137], [3.078, 8.971, 16.068], [7.23, 7.255, 9.786], [4.524, 5.713, 15.123], [7.192, 1.218, 12.13], [1.891, 1.73, 6.031], [5.171, 9.845, 7.317], [1.542, 2.483, 10.797], [8.015, 0.734, 6.847], [0.844, 2.901, 6.536], [2.881, 1.662, 16.699], [9.223, 9.119, 5.681], [2.683, 10.059, 7.463], [0.941, 3.118, 8.149], [0.179, 8.438, 9.28], [7.695, 8.709, 9.227], [2.395, 0.167, 5.976], [1.386, 6.075, 11.499], [2.954, 0.146, 16.1], [8.362, 2.306, 6.668], [1.269, 9.158, 10.259], [4.749, 7.971, 5.259], [0.517, 7.113, 5.798], [4.431, 6.442, 5.644], [9.225, 8.934, 9.7], [0.293, 8.938, 7.796], [9.912, 1.61, 9.803], [5.069, 9.499, 5.718], [1.33, 10.407, 19.527], [1.186, 1.921, 19.672], [4.872, 1.851, 19.445], [2.828, 9.026, 21.774], [3.946, 7.278, 22.063], [5.311, 0.275, 23.536], [9.792, 3.605, 15.827], [2.827, 5.532, 21.775], [3.944, 0.277, 22.06], [9.214, 8.75, 15.123], [3.389, 8.624, 17.62], [6.609, 9.02, 23.164], [2.828, 2.029, 21.773], [-0.334, 2.32, 18.558], [8.079, 5.524, 21.775], [5.355, 2.021, 21.577], [7.753, 0.271, 23.586], [1.479, 3.872, 19.308], [3.229, 4.345, 15.518], [1.361, 9.025, 23.168], [-0.045, 7.429, 16.057], [2.504, 3.779, 23.587], [7.066, 5.338, 17.112], [1.538, 2.558, 16.449], [7.753, 3.769, 23.585], [3.943, 3.78, 22.061], [7.758, 7.273, 23.592], [6.606, 2.02, 23.162], [8.124, 1.74, 18.955], [7.292, 3.26, 13.887], [4.422, 8.443, 15.312], [1.358, 2.027, 23.163], [9.433, 10.536, 15.881], [0.062, 3.778, 23.537], [8.08, 9.02, 21.774], [-0.207, 8.901, 19.364], [4.388, 3.769, 19.917], [9.197, 7.272, 22.066], [9.193, 3.772, 22.062], [0.109, 9.016, 21.584], [6.608, 5.522, 23.164], [1.388, 7.669, 19.366], [2.899, 8.999, 19.455], [2.51, 7.28, 23.594], [0.365, 4.139, 17.519], [8.272, 0.904, 17.234], [8.005, 3.722, 19.654], [9.086, 0.13, 19.94], [5.357, 9.019, 21.58], [5.316, 7.273, 23.537], [0.445, 2.704, 14.512], [4.791, 5.727, 18.028], [5.312, 3.776, 23.535], [1.358, 5.528, 23.167], [1.744, 8.193, 15.58], [0.105, 2.021, 21.579], [6.388, 8.313, 17.69], [5.68, 6.915, 16.558], [5.356, 5.523, 21.579], [2.103, 5.105, 16.963], [0.106, 5.521, 21.581], [-0.394, 5.935, 17.367], [4.0, 0.126, 20.044], [2.504, 0.279, 23.586], [8.078, 2.02, 21.771], [-0.351, 9.09, 17.391], [0.067, 7.272, 23.542], [0.062, 0.277, 23.536], [6.509, 0.639, 19.512], [6.342, 4.559, 18.776], [4.011, 7.452, 20.04], [9.194, 0.272, 22.062], [8.845, 7.681, 19.92], [5.888, 0.38, 15.768], [2.054, 3.765, 14.073], [8.012, 4.93, 15.122], [9.625, 2.333, 12.973], [6.867, 6.973, 14.889], [9.723, 6.309, 14.562], [6.15, 2.725, 18.131], [8.465, 7.805, 13.293], [6.841, 8.948, 19.681], [3.049, 1.716, 18.337], [0.442, 0.794, 14.886], [4.05, 2.761, 11.787], [2.872, 5.679, 19.139], [2.456, 0.122, 11.976], [4.051, 2.58, 16.027], [5.097, 7.244, 13.335], [0.256, 0.695, 11.551]]}, "run_times": ["melt and quench of 2 cells with the learned potential PET-MAD, 64 runs (162 atoms): 2,958 to 5,435 s each on 4 vCPUs (AMD EPYC, Intel Xeon).", "r²SCAN relaxation in VASP, 127 runs (162 atoms): 1,085 to 6,194 s each on 16 vCPUs (AMD EPYC, Intel Xeon).", "HSE06 single point in VASP, 4 runs (162 atoms): 1,265 to 1,934 s each on 16 vCPUs (AMD EPYC, Intel Xeon)."]}